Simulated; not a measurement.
{"formula": "VGe2", "space_group": "P6_222", "property": "Bader charges", "method": {"name": "r²SCAN, with Bader's analysis of the density", "program": "our DFT code", "known_error": "In our tests on over 100 crystals, our DFT code's and VASP's mean charges of an element differed by 0.01 e in the median, and by about 0.3 e at most, in perchlorates, where our DFT code's match a calculation with all the electrons."}, "notes": ["A Bader charge is not an oxidation state: in a salt it's usually smaller, and in an alloy it also counts how the atoms share the space.", "Our own script averages the atoms' charges, and gives any maximum of the density on a bond between two like atoms of a non-metal or metalloid to those atoms.", "Electrons between the atoms, as in an electride, count as an atom's unless the density has a maximum there."], "caution": "The crystal's structure or ground state is in some doubt; see the notes after the results.", "structure": {"cell": {"a": 4.775, "c": 6.582}, "sites": [["V", "3c", 0.5, 0, 0], ["Ge", "6i", 0.1662, 0.3324, 0]], "relaxed_in": "r²SCAN", "starting_structure": "a calculated one from the Materials Project"}, "values": {"mean_charges_e": {"V": 0.95, "Ge": -0.47}, "mean_basin_volumes_Å3": {"V": 10.7, "Ge": 16.3}}, "ground_state": {"method": "r²SCAN", "program": "our DFT code", "energy_above_hull_meV_per_atom": 95, "magnetic_order": "ferromagnetic"}, "notes_on_the_results": {"notes": ["The remaining notes are on the crystal's structure and ground state.", "Learned potentials relaxed some other structures of this formula and put them higher, and DFT didn't calculate them, so one may still be lower.", "DFT often gives a metal weak moments that the real one lacks, so this one's may not be real."]}, "run_times": {"this_property": ["Our DFT code, r²SCAN single point with Bader charges (9 atoms, 864 k-points, spin-polarised): 1.8 min on 4 vCPUs (AMD EPYC)."]}}